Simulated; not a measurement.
{"formula": "Bi2CuO4", "space_group": "P4/ncc", "property": "vacancy", "of": {"defect": "Bi vacancy", "charge": 0}, "method": {"name": "r²SCAN supercell, relaxed in a fixed cell", "program": "dft", "known_error": "In 25 pure metals the vacancy's energy was 0.3 eV from the measured one on average and up to 1.1 eV off, and five vacancies other than O's in compounds with a gap were 0.2 to 1.1 eV too low; no alloy or metallic compound was checked, and of magnetic compounds only two oxides, whose O vacancies were 0.3 and 0.9 eV too high."}, "notes": ["It is in an antiferromagnetic supercell of 84 atoms that repeats every 10.3 Å.", "In the compound the chemical potential of Bi is at most its element's, and wherever it is lower, the vacancy costs less by as much.", "Only the neutral defect was calculated, though in a crystal with a gap a charged one may cost less.", "The values leave out spin–orbit coupling.", "The remaining notes are on the crystal's structure and ground state.", "r²SCAN can choose the wrong magnetic order, or give one to a crystal that really has none."], "caution": "Some of these results are doubtful; see the notes after them.", "structure": {"origin_choice": 2, "cell": {"a": 8.497, "c": 5.849}, "sites": [["Bi", "8f", 0.0815, 0.9185, 0.25], ["Cu", "4c", 0.25, 0.25, 0.0772], ["O", "16g", 0.0488, 0.1439, 0.0895]], "relaxed_in": "r²SCAN", "starting_structure": "a measured one from the Crystallography Open Database"}, "values": {"formation_energy_with_its_atom_put_in_its_element_eV": 4.32, "the_same_with_no_atom_moved_eV": 6.42, "element_as": "rhombohedral Bi (space group R-3m)", "change_of_net_moment_muB": 1.0}, "ground_state": {"method": "r²SCAN", "program": "dft", "energy_above_hull_meV_per_atom": 0, "magnetic_order": "antiferromagnetic"}, "notes_on_the_results": {"notes": ["Relaxing moves the nearest atoms: 4 O by 0.26 Å outwards on average.", "The crystal's gap in r²SCAN is 1.32 eV, and the vacancy leaves 6.0 empty states in it, about 0.5 eV above the valence band.", "Many real oxides, nitrides and halides trap a hole on one or two anions beside a cation's vacancy, and a functional without exact exchange tends to spread it. So such a vacancy's empty levels may lie much deeper in the gap, and nothing here shows that it is a shallow acceptor.", "A learned potential (PET-OMat) gave DFT its first guess, and found no other low minimum by pushing the atoms around this vacancy. From the undistorted crystal, DFT reached the same energy. Four further starting structures for DFT had a new bond between two of the vacancy's anions. Those gave no clearly lower form. Also relaxed: the same site from a starting structure with bonded anions, 1.47 eV higher (its largest move is O's 0.99 Å and its shortest new contact is O–O at 1.47 Å); the same site from a starting structure with bonded anions, 1.62 eV higher (its largest move is O's 1.26 Å and its shortest new contact is O–O at 1.46 Å); the same site from a starting structure with bonded anions, 1.82 eV higher (its largest move is O's 0.88 Å and its shortest new contact is O–O at 1.46 Å); the same site from a starting structure with bonded anions, 2.05 eV higher.", "The remaining notes are on the crystal's structure and ground state.", "Without a U, the gap in r²SCAN of a compound with moments on an open d shell can be several times too narrow."]}, "run_times": {"this_property": ["The learned potential PET-OMat, relaxations of a supercell with a vacancy (83 atoms, 1 defect position): 64 s on 16 vCPUs (AMD EPYC).", "r²SCAN relaxation in a fixed cell, 9 runs (9 k-points, spin-polarised): from 2.3 min (84 atoms, 5 steps) to 7.4 min (83 atoms, 15 steps) on 16 vCPUs (AMD EPYC), summing to 37 min.", "r²SCAN single point, 2 runs (28 atoms, spin-polarised): 59 s (27 k-points) and 91 s (48 k-points) on 4 vCPUs (AMD EPYC).", "r²SCAN single point, 4 runs (83 atoms, spin-polarised): from 1.7 min (16 k-points) to 2.4 min (9 k-points) on 16 vCPUs (AMD EPYC), summing to 8.3 min.", "Together these used 13 vCPU-hours.", "Its runs, timed or not, include those on the perfect crystal, but not any shared ones behind its element's energy."]}}